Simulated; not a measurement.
{"material": "amorphous SiO₂/largely crystalline HfO₂ with an oxide layer of 75% Ti and 25% Be", "family": "dipole layers between amorphous silica and largely crystalline hafnia", "design": {"dopant": "Ti", "codopant": "Be", "share": 25}, "added_cations_1e14_per_cm2": {"Be": 1.81, "Ti": 5.44}, "method": "Learned potentials made this structure. NEP89 quenched the two films, and PET-MAD relaxed them, and then, with every mass set to 25 u, melted the middle of the stack at 5000 K, held it at 3200 K for 4.5 ps, cooled it to 1400 K in 9 ps and then to 100 K, and relaxed it. r²SCAN at 500 eV (PAW, Γ point, dipole correction) then relaxed it for up to 12 steps, towards 0.12 eV/Å. Atoms tagged 0 stayed where the potentials put them, and those tagged 2 moved as one body. The undoped stacks' and crystalline oxides' values were calculated beforehand in the DFT code, with the same PAW files. A threshold shift is the vacuum step of a blank, which is the same stack with a layer of HfO₂, less this stack's.", "check_against_measurements": "This method missed its check: for six elements, differences between mean shifts were 0.32 V off, where 0.25 was allowed and predicting no change gives 0.44. That supports a large change's direction, and not its size. The other quantities are unchecked. No measured shift was compared for Be. Measured with Ti alone, in other stacks: about +0.25 V for 1 nm of its oxide (Maeng et al., Applied Physics Letters 96, 082905, 2010).", "limits": "There is no silicon channel, gate metal or fixed charge, and the layer was put at the interface by hand. The potentials have no explicit long-range electrostatics. PET-MAD's energies favour large dipoles more than r²SCAN's do, so it probably exaggerates differences between layers. The slab's free faces can set its gap. The melt's height is fixed by an assumed volume for each oxide, which the added thickness mostly repeats.", "note": "This is one small glass. Its step scatters from glass to glass by 0.6 to 1.2 V, depending on the layer, so only the mean of many is a prediction. A state's shares are as the DFT code divides it among the atoms, and another division would give other shares.", "zero_of_the_shifts": "The blank only adds HfO₂ to HfO₂, which should shift nothing, yet its vacuum step lies 0.26 ± 0.05 V from that of the stack with no layer, for an unknown cause. So the zero of these shifts is unsure by about that much, and those from the blank were mostly more negative than the measured ones. This layer's mean shift is negative from the blank and positive from the stack with no layer, so the calculation doesn't show which way it moves a threshold.", "threshold_shift_of_all_cells_V": {"mean": -0.066, "standard_error": 0.066, "cells": 126, "mean_from_the_stack_with_no_layer": 0.199}, "r2SCAN": {"vacuum_step_hafnia_less_silica_eV": -0.905, "slab_gap_eV": 2.981, "highest_filled_state_shares": {"O": 0.94, "Si": 0.0, "Hf": 0.05, "Be": 0.0, "Ti": 0.01}, "lowest_empty_state_shares": {"O": 0.21, "Si": 0.01, "Hf": 0.02, "Be": 0.0, "Ti": 0.76}, "threshold_shift_V": -0.713, "largest_force_left_eV_per_angstrom": 0.06, "dopants": {"Be": {"effective_coordination_number": 3.2, "oxygen_bond_angstrom": 1.563, "share_of_its_oxygens_on_Si": 0.57, "share_of_its_oxygens_on_Hf": 0.14}, "Ti": {"effective_coordination_number": 4.46, "oxygen_bond_angstrom": 1.88, "share_of_its_oxygens_on_Si": 0.34, "share_of_its_oxygens_on_Hf": 0.66}}, "Si_O_Si_bridges": 40, "oxygens_on_one_Si": 16, "O_O_bonds": 0}, "structure_from_the_learned_potentials": {"cell_angstrom": [10.5, 10.5, 29.0], "elements": "O O O O Si O Si O O O O O Si O O Si Si Si O Si Si O O O Si O Si O O Si O O O Si O O O O O Si Si O O Si O O O O O Si Si O O O O O O Si Si O Si O O O Si Si O O Si O O Si O O Hf Hf O O O O O O O O O Hf Hf O Hf O Hf Hf Hf Hf O O Hf O Hf O O O O O O O O Hf Hf O Hf Hf Hf O O O Hf O O O O O O Hf O Hf O O O O O O Hf Hf O O O Hf O O O O Hf Hf Be Ti Ti O O Ti O Ti O O Be O O O Ti O O O O Ti O O", "tags": "1011000011011110101110010000111011011111000100010111010000001110010100101121121211222112121112222122121112122222112222212112111112122121111222121111111111111111111111", "positions_angstrom": [[7.152, 1.595, 11.246], [8.443, 6.073, 8.015], [6.151, 4.402, 12.389], [2.889, 5.948, 13.042], [9.724, 2.888, 8.496], [2.887, 0.908, 8.201], [4.263, 3.494, 7.169], [10.034, 6.24, 6.005], [1.535, 8.715, 9.762], [6.818, 4.935, 15.416], [4.219, 4.968, 6.502], [4.55, 2.515, 12.291], [3.575, 1.766, 9.417], [3.586, 7.586, 10.887], [3.671, 8.462, 13.35], [7.697, 0.242, 6.026], [7.843, 6.012, 14.755], [8.454, 5.959, 6.382], [4.959, 1.073, 9.838], [4.148, 5.524, 18.584], [5.31, 3.419, 13.362], [3.634, 6.554, 8.364], [2.22, 6.694, 6.199], [3.634, 2.796, 16.514], [1.938, 1.7, 7.114], [7.77, 4.581, 5.792], [6.352, 8.117, 6.286], [4.83, 7.526, 6.141], [7.694, 5.219, 10.389], [6.057, 0.468, 10.839], [8.752, 3.466, 11.981], [3.028, 2.708, 6.413], [8.948, 8.878, 9.263], [9.003, 5.597, 9.452], [8.655, 2.882, 7.309], [9.255, 1.976, 9.753], [2.123, 3.063, 13.093], [0.449, 5.186, 12.359], [6.163, 2.577, 14.491], [8.745, 1.908, 11.288], [7.491, 9.409, 8.669], [9.236, 10.458, 5.582], [0.541, 7.594, 8.1], [0.662, 6.386, 11.286], [6.641, 9.567, 5.554], [3.904, 3.24, 8.761], [10.012, 4.357, 9.131], [6.75, 9.775, 10.026], [6.643, 8.289, 7.868], [2.622, 7.29, 9.591], [7.623, 4.692, 11.907], [4.558, 8.127, 15.987], [7.672, 0.173, 7.66], [9.773, 6.627, 10.462], [0.144, 10.117, 7.867], [0.609, 8.67, 5.699], [5.844, 3.1, 6.998], [0.024, 8.908, 8.948], [0.727, 7.261, 6.5], [7.322, 1.73, 5.474], [3.014, 1.98, 12.319], [2.625, 1.824, 10.746], [1.73, 6.021, 10.114], [1.306, 0.767, 5.942], [0.179, 10.134, 6.237], [2.889, 7.448, 12.382], [0.671, 2.4, 7.915], [8.338, 5.511, 13.154], [3.73, 6.478, 6.766], [7.495, 7.1, 5.74], [9.613, 0.966, 12.19], [7.357, 3.101, 6.38], [7.486, 1.916, 19.412], [7.188, 7.473, 14.652], [7.444, 7.101, 23.098], [9.254, 3.432, 18.899], [1.74, 8.149, 15.882], [8.592, 1.851, 23.526], [9.67, 7.0, 18.159], [8.918, 3.603, 21.713], [8.582, 2.54, 17.069], [2.097, 1.958, 18.561], [3.341, 5.348, 23.523], [0.944, 3.598, 21.52], [0.905, 8.851, 23.478], [1.032, 0.359, 19.374], [6.145, 3.409, 19.204], [8.593, 8.849, 23.526], [3.158, 8.524, 17.316], [6.192, 3.603, 21.513], [7.254, 1.332, 15.884], [1.924, 3.573, 17.23], [9.044, 8.943, 18.019], [7.444, 3.601, 23.099], [3.347, 8.855, 23.522], [6.151, 8.853, 23.467], [4.783, 8.853, 21.993], [7.727, 10.183, 16.945], [10.035, 8.852, 22.004], [3.346, 1.852, 23.522], [0.05, 10.386, 17.682], [3.663, 3.601, 21.705], [5.103, 5.324, 19.911], [9.874, 8.544, 16.151], [2.732, 9.929, 18.827], [3.668, 7.102, 21.713], [7.682, 4.604, 19.105], [4.783, 1.853, 21.992], [7.447, 0.1, 23.099], [0.902, 1.853, 23.481], [10.035, 1.852, 22.005], [2.197, 3.6, 23.103], [6.38, 0.165, 19.413], [1.689, 7.156, 18.203], [8.916, 7.104, 21.708], [6.146, 5.352, 23.47], [2.197, 7.101, 23.104], [6.194, 7.1, 21.511], [0.946, 7.104, 21.519], [7.126, 7.641, 17.606], [3.666, 0.104, 21.706], [10.391, 8.852, 19.804], [8.899, 1.561, 14.733], [2.201, 0.101, 23.104], [0.926, 2.085, 16.085], [6.255, 7.45, 19.408], [5.993, 2.386, 17.15], [10.178, 1.867, 19.856], [4.854, 1.721, 19.661], [0.899, 5.356, 23.471], [5.141, 8.936, 19.963], [8.589, 5.354, 23.522], [4.78, 5.351, 21.995], [0.319, 6.732, 16.45], [6.151, 1.854, 23.466], [5.173, 4.712, 17.608], [10.293, 5.274, 19.897], [6.388, 8.664, 16.027], [7.65, 9.068, 19.584], [8.919, 0.101, 21.713], [0.945, 0.1, 21.524], [6.194, 0.101, 21.513], [3.767, 1.085, 17.702], [10.031, 5.355, 21.998], [9.739, 4.45, 13.027], [1.824, 4.68, 13.828], [9.929, 2.886, 15.759], [9.28, 5.989, 15.46], [10.457, 4.163, 17.387], [5.359, 3.825, 15.95], [5.444, 10.296, 12.17], [0.842, 9.888, 15.892], [2.747, 4.81, 18.608], [2.757, 10.402, 16.35], [9.805, 0.772, 13.672], [4.346, 4.216, 14.406], [1.252, 7.631, 12.167], [5.911, 10.385, 14.92], [0.468, 6.948, 19.526], [10.386, 3.885, 14.27], [4.361, 7.104, 18.388], [3.095, 0.65, 13.242], [0.365, 10.383, 14.326], [4.473, 10.047, 13.636], [5.253, 10.208, 17.748], [1.756, 5.142, 15.672]]}, "structure_after_r2SCAN": {"cell_angstrom": [10.5, 10.5, 29.0], "elements": "O O O O Si O Si O O O O O Si O O Si Si Si O Si Si O O O Si O Si O O Si O O O Si O O O O O Si Si O O Si O O O O O Si Si O O O O O O Si Si O Si O O O Si Si O O Si O O Si O O Hf Hf O O O O O O O O O Hf Hf O Hf O Hf Hf Hf Hf O O Hf O Hf O O O O O O O O Hf Hf O Hf Hf Hf O O O Hf O O O O O O Hf O Hf O O O O O O Hf Hf O O O Hf O O O O Hf Hf Be Ti Ti O O Ti O Ti O O Be O O O Ti O O O O Ti O O", "tags": "1011000011011110101110010000111011011111000100010111010000001110010100101121121211222112121112222122121112122222112222212112111112122121111222121111111111111111111111", "positions_angstrom": [[7.138, 1.515, 11.265], [8.443, 6.073, 8.015], [6.118, 4.317, 12.28], [2.871, 5.866, 12.971], [9.724, 2.888, 8.496], [2.887, 0.908, 8.201], [4.263, 3.494, 7.169], [10.034, 6.24, 6.005], [1.524, 8.709, 9.766], [6.815, 4.866, 15.31], [4.219, 4.968, 6.502], [4.541, 2.407, 12.228], [3.586, 1.757, 9.405], [3.564, 7.547, 10.878], [3.605, 8.402, 13.342], [7.697, 0.242, 6.026], [7.835, 5.944, 14.664], [8.454, 5.959, 6.382], [4.975, 1.06, 9.798], [4.157, 5.399, 18.465], [5.326, 3.318, 13.273], [3.634, 6.554, 8.364], [2.22, 6.694, 6.199], [3.678, 2.647, 16.408], [1.938, 1.7, 7.114], [7.77, 4.581, 5.792], [6.352, 8.117, 6.286], [4.83, 7.526, 6.141], [7.673, 5.167, 10.33], [6.022, 0.419, 10.833], [8.725, 3.404, 11.921], [3.028, 2.708, 6.413], [8.948, 8.883, 9.258], [8.989, 5.584, 9.441], [8.655, 2.882, 7.309], [9.214, 1.955, 9.713], [2.104, 3.002, 13.005], [0.407, 5.125, 12.274], [6.22, 2.488, 14.365], [8.726, 1.846, 11.252], [7.491, 9.409, 8.669], [9.236, 10.458, 5.582], [0.541, 7.594, 8.1], [0.629, 6.356, 11.246], [6.641, 9.567, 5.554], [3.904, 3.24, 8.761], [10.012, 4.357, 9.131], [6.734, 9.736, 10.022], [6.643, 8.289, 7.868], [2.606, 7.279, 9.58], [7.593, 4.626, 11.836], [4.579, 8.016, 15.857], [7.672, 0.173, 7.66], [9.736, 6.63, 10.444], [0.144, 10.117, 7.867], [0.609, 8.67, 5.699], [5.844, 3.1, 6.998], [0.024, 8.908, 8.948], [0.727, 7.261, 6.5], [7.322, 1.73, 5.474], [2.999, 1.896, 12.28], [2.611, 1.752, 10.71], [1.696, 6.012, 10.068], [1.306, 0.767, 5.942], [0.179, 10.134, 6.237], [2.86, 7.381, 12.362], [0.671, 2.4, 7.915], [8.313, 5.444, 13.07], [3.73, 6.478, 6.766], [7.495, 7.1, 5.74], [9.638, 0.902, 12.106], [7.357, 3.101, 6.38], [7.522, 1.795, 19.291], [7.202, 7.411, 14.54], [7.488, 6.96, 22.952], [9.271, 3.298, 18.779], [1.761, 7.973, 15.736], [8.635, 1.711, 23.379], [9.674, 6.867, 18.04], [8.962, 3.462, 21.566], [8.626, 2.416, 16.954], [2.112, 1.812, 18.415], [3.385, 5.207, 23.377], [0.988, 3.458, 21.374], [0.948, 8.71, 23.332], [1.056, 0.218, 19.235], [6.168, 3.281, 19.069], [8.637, 8.709, 23.38], [3.168, 8.364, 17.173], [6.236, 3.463, 21.367], [7.293, 1.233, 15.765], [1.964, 3.418, 17.118], [9.08, 8.819, 17.883], [7.488, 3.461, 22.953], [3.391, 8.714, 23.376], [6.195, 8.712, 23.321], [4.827, 8.713, 21.846], [7.778, 10.08, 16.814], [10.079, 8.711, 21.857], [3.39, 1.711, 23.376], [0.096, 10.25, 17.528], [3.707, 3.461, 21.559], [5.124, 5.189, 19.772], [9.9, 8.397, 16.021], [2.768, 9.797, 18.666], [3.711, 6.961, 21.566], [7.699, 4.47, 18.954], [4.827, 1.713, 21.846], [7.49, -0.041, 22.953], [0.946, 1.712, 23.334], [10.078, 1.712, 21.858], [2.24, 3.459, 22.956], [6.43, 0.035, 19.274], [1.699, 7.004, 18.073], [8.96, 6.964, 21.561], [6.19, 5.212, 23.324], [2.24, 6.961, 22.957], [6.237, 6.959, 21.365], [0.989, 6.964, 21.373], [7.138, 7.529, 17.462], [3.71, -0.037, 21.56], [10.428, 8.733, 19.658], [8.943, 1.44, 14.629], [2.245, -0.04, 22.958], [0.966, 1.994, 15.925], [6.281, 7.316, 19.262], [6.067, 2.312, 17.026], [10.213, 1.718, 19.704], [4.889, 1.575, 19.498], [0.943, 5.215, 23.325], [5.179, 8.805, 19.805], [8.633, 5.213, 23.376], [4.824, 5.21, 21.848], [0.327, 6.573, 16.342], [6.194, 1.714, 23.32], [5.179, 4.606, 17.479], [10.314, 5.136, 19.756], [6.394, 8.591, 15.921], [7.691, 8.932, 19.439], [8.963, -0.039, 21.567], [0.989, -0.04, 21.377], [6.238, -0.04, 21.367], [3.786, 0.917, 17.574], [10.074, 5.214, 21.852], [9.701, 4.391, 12.946], [1.769, 4.605, 13.732], [9.955, 2.79, 15.652], [9.275, 5.878, 15.357], [10.499, 4.04, 17.27], [5.387, 3.718, 15.85], [5.36, 10.221, 12.122], [0.857, 9.708, 15.744], [2.764, 4.671, 18.493], [2.795, 10.241, 16.185], [9.833, 0.656, 13.578], [4.368, 4.103, 14.318], [1.224, 7.576, 12.151], [5.91, 10.322, 14.829], [0.481, 6.812, 19.392], [10.363, 3.804, 14.164], [4.366, 6.974, 18.259], [3.052, 0.588, 13.225], [0.38, 10.225, 14.182], [4.423, 9.977, 13.624], [5.317, 10.088, 17.59], [1.765, 5.025, 15.563]]}, "run_times": ["melt and quench of 2 cells with the learned potential PET-MAD, 64 runs (166 atoms): 2,324 to 5,666 s each on 4 vCPUs (AMD EPYC, Intel Xeon).", "r²SCAN relaxation, 128 runs (166 atoms): 115 to 806 s each on 16 vCPUs (AMD EPYC, Intel Xeon).", "HSE06 single point, 4 runs (166 atoms): 637 to 804 s each on 16 vCPUs (AMD EPYC, Intel Xeon)."]}